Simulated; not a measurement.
{"formula": "Ti2InN", "space_group": "P6_3/mmc", "property": "surface energy and work function", "of": {"face": "(1 0 -1 1)", "terminations": ["N, with In at 0.22 Å beneath it as cut", "In, with Ti at 0.43 Å beneath it as cut"]}, "method": {"name": "r²SCAN on a slab", "program": "dft", "known_error": "In our r²SCAN tests, work functions were 0.2 eV too low on average and up to 0.7 (37 faces of 16 crystals), and five elements' mean surface energies within 21% of measurement; compounds' are untested."}, "notes": ["The surface stress is rough: in our test on one face of a metal, it went from 0.8 to 1.9 N/m with the mesh and the thickness.", "The cut breaks 25.1 Ti–Ti (2.85 to 3.07 Å), 11.4 Ti–N (2.09 Å), 9.1 In–In (3.07 Å) and 9.1 Ti–In (2.97 Å) bonds per nm², for the two new faces together.", "The slab's two sides differ, so its energy and stress are their means, and any pair of numbers is in the order of the terminations.", "The slab is bare and stoichiometric. A learned potential (PET-OMat) chose its cut and starting positions, from which r²SCAN relaxed it, with its middle held. A reconstruction may have been missed, and no other thickness was tried."], "values": {"mean_surface_energy_J_per_m2": 1.71, "work_function_eV": [4.16, 3.83], "mean_tensile_surface_stress_averaged_over_directions_N_per_m": 1.4, "outer_atoms_move_out_from_slab_middle_A": [{"N": -0.29}, {"In": 0.12}]}, "structure": {"cell": {"a": 3.072, "c": 14.001}, "sites": [["Ti", "4f", "1/3", "2/3", 0.5795], ["In", "2c", "1/3", "2/3", 0.25], ["N", "2a", 0, 0, 0]], "relaxed_in": "r²SCAN", "starting_structure": "a calculated one from the Materials Project", "slab": {"atoms": 32, "thickness_A": 10.5, "surface_cell": {"a": 3.07, "b": 14.33, "gamma": 83.8}}}, "ground_state": {"method": "r²SCAN", "program": "dft", "energy_above_hull_meV_per_atom": 0, "magnetic_order": "none"}, "notes_on_the_results": {"notes": ["Another cut of this face gives 1.66 J/m²."]}, "run_times": {"this_property": ["The learned potential PET-OMat, first guess at the structure, which DFT may not use (8 atoms): 10 s on 4 vCPUs (AMD EPYC).", "The learned potential PET-OMat, screening and relaxations of candidate slabs, 3 runs (at most 112 atoms): from 47 s (1 face) to 3.3 min (13 faces) on 16 vCPUs (AMD EPYC), summing to 5.0 min.", "r²SCAN relaxation in a fixed cell (8 atoms, 144 k-points, cell with vacuum, 5 steps): 45 s on 4 vCPUs (AMD EPYC).", "r²SCAN relaxation in a fixed cell, 5 runs (cell with vacuum): from 1.9 min (16 atoms, 84 k-points, 5 steps) to 15 min (64 atoms, 18 k-points, 6 steps) on 16 vCPUs, summing to 41 min.", "r²SCAN single point, 4 runs (8 atoms): from 16 s (1,620 k-points) to 2.6 min (1,800 k-points) on 4 vCPUs (Intel Xeon), summing to 4.9 min.", "r²SCAN single point, 8 runs: from 10 s (16 atoms, 990 k-points) to 6.1 min (64 atoms, 36 k-points, cell with vacuum) on 16 vCPUs, summing to 14 min.", "Together these used 16 vCPU-hours.", "These runs were for 6 cuts of its faces together."]}}